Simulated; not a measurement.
{"formula": "PdPt4Zn5", "space_group": "P4/mmm", "property": "relaxed structure and formation energy", "method": {"name": "r²SCAN", "program": "our DFT code", "known_error": "On alloys and other crystals with few anions or none in our tests, it missed measured formation enthalpies by 0.05 eV per atom and volumes by 1.5% on average. Its competing phases and elements may have used any of our builds. Put on one zero, their energies agreed within 0.13 meV per atom in nine of ten, but about one magnetic run in fifty ended in another state."}, "notes": ["A learned potential took the relaxation's first steps, and DFT finished it. No distortion of lower symmetry was looked for, except any that an order of spins or orbitals brings, so the crystal may be unstable against one.", "The values with spin–orbit coupling rest on a further run, with no atom moved. All the others leave it out. In our tests on six compounds, our DFT code and VASP differed by 0.01 eV per atom on average in the coupling's effect on the formation energy.", "The hull is built from a list of measured and predicted phases of these elements, in the same method. Most of those were relaxed by a learned potential and then loosely by DFT, which in a few left the potential's cell as it was.", "In our tests the cohesive energies of 22 transition metals missed by 0.4 eV per atom on average, and a compound carries its elements' errors in proportion.", "The states at the Fermi level are averaged over about 0.1 eV.", "A label such as Pt1 counts that element's sites, in the structure's order.", "The formation energy is relative to fcc Pd (ferromagnetic in r²SCAN, unlike the real metal; the moments lower that metal by about 10 meV per Pd atom), fcc Pt and hcp Zn.", "Our list of phases has no other structure of this formula, so none was compared."], "values": {"formation_energy_eV_per_atom": -0.627, "energy_above_hull_meV_per_atom": 3, "cohesive_energy_eV_per_atom": 4.05, "band_gap_eV": 0.0, "states_at_fermi_level_per_eV_per_atom": 0.2, "unenhanced_sommerfeld_coefficient_mJ_per_K2_per_mol_of_atoms": 0.48, "density_g_per_cm3": 14.3, "volume_Å3_per_atom": 14.1, "magnetic_order": "none", "formation_energy_with_spin_orbit_eV_per_atom": -0.6, "band_gap_with_spin_orbit_eV": 0.0, "states_at_fermi_level_with_spin_orbit_per_eV_per_atom": 0.2, "dimensions_of_bonding": 3, "is_polar": false, "nearest_neighbours_Å": {"Pd–Zn": 2.64, "Pt–Zn": 2.65}, "neighbours": {"Pd": "8 Zn at 2.64 Å and 4 Pd at 2.86 Å [cuboctahedron]", "Pt1": "8 Zn (4 at 2.65 and 4 at 2.67 Å) and 4 Pt at 2.86 Å [cuboctahedron]", "Pt2": "8 Zn at 2.66 Å and 4 Pt at 2.86 Å [cuboctahedron]", "Zn1": "8 Pt at 2.66 Å and 4 Zn at 2.86 Å [cuboctahedron]", "Zn2": "4 Pd at 2.64 Å, 4 Pt at 2.65 Å and 4 Zn at 2.86 Å [cuboctahedron]", "Zn3": "8 Pt (4 at 2.66 and 4 at 2.67 Å) and 4 Zn at 2.86 Å [cuboctahedron]"}, "shortest_distances_of_other_pairs_Å": {"Pd–Pt": 3.41}, "lowest_mixture_of_other_formulas": [{"formula": "PtZn", "space_group": "P4/mmm", "share_of_atoms": 0.6, "formation_energy_eV_per_atom": -0.632, "structure_is_from": "the Materials Project"}, {"formula": "PdPtZn2", "space_group": "I4/mmm", "share_of_atoms": 0.4, "formation_energy_eV_per_atom": -0.626, "structure_is_from": "our own calculations"}], "energy_above_that_mixture_meV_per_atom": 3}, "structure": {"cell": {"a": 2.86, "c": 17.228}, "sites": [["Pd", "1a", 0, 0, 0], ["Pt", "2g", 0, 0, 0.1981], ["Pt", "2g", 0, 0, 0.3994], ["Zn", "1d", 0.5, 0.5, 0.5], ["Zn", "2h", 0.5, 0.5, 0.0987], ["Zn", "2h", 0.5, 0.5, 0.2991]], "relaxed_in": "r²SCAN", "before_relaxation": {"source": "a calculated one from the Alexandria database", "space_group": "P4/mmm", "cell": {"a": 2.883, "c": 17.532}, "sites": [["Pd", "1a", 0, 0, 0], ["Pt", "2g", 0, 0, 0.1984], ["Pt", "2g", 0, 0, 0.3995], ["Zn", "1d", 0.5, 0.5, 0.5], ["Zn", "2h", 0.5, 0.5, 0.0986], ["Zn", "2h", 0.5, 0.5, 0.2991]]}}, "notes_on_the_results": {"notes": ["The relaxed crystal is itself among the listed phases, one from Alexandria.", "No lower state came from starting with parallel spins."]}, "run_times": {"relaxation_and_ground_state": ["The learned potential PET-MAD, first guess at the structure, which DFT may not use (10 atoms): 8 s on 4 vCPUs (AMD EPYC).", "Our DFT code, r²SCAN single point, 5 runs (10 atoms): from 12 s (242 k-points, light settings) to 24 s (576 k-points) on 4 vCPUs (AMD EPYC), summing to 91 s.", "Our DFT code, r²SCAN relaxation (10 atoms, 324 k-points, 6 steps): 9 s on 16 vCPUs (AMD EPYC).", "Our DFT code, r²SCAN single point with band energies (10 atoms, 392 k-points, bands at 175 k-points): 12 s on 16 vCPUs (AMD EPYC).", "Our DFT code, r²SCAN single point with density of states (10 atoms, 162 k-points, 1,296-point k-mesh for the density of states): 31 s on 4 vCPUs (AMD EPYC).", "Our DFT code, r²SCAN+SOC single point with density of states (10 atoms, 162 k-points, 1,296-point k-mesh for the density of states): 24 s on 16 vCPUs (AMD EPYC).", "Together these used 21 vCPU-minutes."]}}